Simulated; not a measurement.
{"formula": "PuI2", "space_group": "P6_3mc", "property": "relaxed structure and formation energy", "method": {"name": "r²SCAN+rVV10", "program": "dft", "known_error": "On compounds of Pa to Cm in our tests, with or without rVV10, it missed over 50 measured formation enthalpies by 0.07 to 0.08 eV per atom and 147 volumes by 2.2% on average."}, "notes": ["A learned potential took the relaxation's first steps, and DFT finished it. No distortion of lower symmetry was looked for, except any that an order of spins or orbitals brings, so the crystal may be unstable against one.", "The values with spin–orbit coupling rest on a further run, with no atom moved and the spins started along c. All the others leave it out. With Pa to Cm we haven't tested the coupling's effect on the formation energy against measurement, and it can differ much between functionals and between programs.", "The hull is built from a list of measured and predicted phases of these elements, in the same method. Most of those were relaxed by a learned potential and then loosely by DFT, which in a few left the potential's cell as it was.", "In our tests the cohesive energies of Th to Cm missed by up to 1 eV per atom.", "The density takes Pu's mass number as 244.", "The states at the Fermi level are averaged over about 0.1 eV.", "A label such as I1 counts that element's sites, in the structure's order.", "A partly filled 5f shell has several states in r²SCAN, and a calculation can end in one that is up to 0.1 eV per atom above the lowest, with another gap and another ranking of the magnetic orders. In our tests, r²SCAN's volumes for metals with moments on plutonium ran from 6% too small to 10% too large. In our tests, r²SCAN put plutonium's dihalides, Pu₂Cl₅ and Pu₂Br₅ 50 to 150 meV per atom below mixtures of the metal and the trihalide. That is doubtful, since a study of the phase diagram of Pu and PuCl₃ found no lower chloride (Los Alamos report LADC-5728).", "The moments on plutonium are the spins alone, without the orbital moment, which opposes the spin and is usually as large or larger. The real moments on plutonium, and their order, may be quite different, and in many such metals they vanish. With five 5f electrons plutonium's real moment is about 1 μB at most, and with six it is zero, so a larger spin here doesn't mean a larger real moment.", "Plutonium has no stable isotope, so this crystal is radioactive.", "DFT can miss strong correlation in the 5f bands of plutonium, so the real states at the Fermi level may be quite different.", "Without a U, r²SCAN+rVV10 can turn an insulating oxide or halide with moments into a metal.", "r²SCAN+rVV10 can give a metal moments that are too large, or that the real one lacks, and can choose the wrong order."], "caution": "Some of these results are doubtful; see the notes after them.", "structure": {"cell": {"a": 4.256, "c": 14.756}, "sites": [["Pu", "2b", "1/3", "2/3", 0], ["I", "2a", 0, 0, 0.1348], ["I", "2b", "1/3", "2/3", 0.3654]], "relaxed_in": "r²SCAN+rVV10", "before_relaxation": {"source": "a guess, made by putting other elements into another crystal's structure, and relaxing or resizing it with learned potentials", "space_group": "Cmc2_1", "cell": {"a": 4.494, "b": 7.756, "c": 15.981}, "sites": [["Pu", "4a", 0, 0.172, 0], ["I", "4a", 0, 0.1624, 0.3825], ["I", "4a", 0, 0.4945, 0.6173]]}}, "values": {"formation_energy_eV_per_atom": -1.375, "energy_above_hull_meV_per_atom": 26, "cohesive_energy_eV_per_atom": 3.58, "band_gap_eV": 0.0, "states_at_fermi_level_per_eV_per_atom": 0.62, "unenhanced_sommerfeld_coefficient_mJ_per_K2_per_mol_of_atoms": 1.47, "density_g_per_cm3": 7.15, "volume_Å3_per_atom": 38.57, "magnetic_order": "ferromagnetic", "kind_of_order_is_decided_in_this_method": false, "net_moment_μB_per_formula_unit": 6.0, "formation_energy_with_spin_orbit_eV_per_atom": -1.298, "band_gap_with_spin_orbit_eV": 0.0, "states_at_fermi_level_with_spin_orbit_per_eV_per_atom": 0.55, "dimensions_of_bonding": 2, "is_polar": true, "nearest_neighbours_Å": {"Pu–I": 3.16}, "neighbours": {"Pu": "6 I at 3.16 Å [PuI₆ octahedron, angles 85 to 95°]", "I1": "3 Pu at 3.16 Å", "I2": "3 Pu at 3.16 Å"}, "lowest_mixture_of_other_formulas": [{"formula": "Pu2I5", "space_group": "P2_1/m", "share_of_atoms": 0.933, "formation_energy_eV_per_atom": -1.451, "structure_is_by_analogy": true}, {"formula": "Pu", "share_of_atoms": 0.067}], "energy_above_that_mixture_meV_per_atom": -20}, "notes_on_the_results": {"notes": ["The crystal's relaxation began in space group Cmc2_1 with 6 atoms in the primitive cell, and ended within 0.03 Å of the higher symmetry of space group P6_3mc.", "Through its 6 I, Pu shares edges with 6 Pu.", "The strongest bonds, judged by their lengths, form layers, and the shortest contact between those is I–I at 4.20 Å.", "The formation energy is relative to distorted δ-Pu (not its usual form, antiferromagnetic in r²SCAN+rVV10, unlike the real metal) and solid I₂.", "The crystal lies 26 meV per atom above another structure of this formula, one built by analogy with a form of NdI₂, in space group I4/mmm. That structure has a formation energy of −1.401 eV per atom and 34.8 Å³ per atom, and is listed with 3 atoms in its primitive cell. On its own mesh of k-points, that structure's gap is zero in r²SCAN+rVV10 (a full calculation may find another magnetic order, and a gap that differs by about 1 eV).", "The magnetic order is undecided, since the lowest states are too close to rank with confidence."]}, "run_times": {"relaxation_and_ground_state": ["The learned potential PET-OMat, first guess at the structure, which DFT may not use (6 atoms): 9 s on 4 vCPUs (AMD EPYC).", "r²SCAN+rVV10 single point, 11 runs (spin-polarised): from 58 s (6 atoms, 96 k-points, light settings) to 6.3 min (12 atoms, 48 k-points, light settings) on 4 vCPUs (AMD EPYC), summing to 25 min.", "r²SCAN+rVV10 single point, 4 runs (spin-polarised, light settings): from 43 s (12 atoms, 48 k-points) to 15 min (24 atoms, 24 k-points) on 16 vCPUs (AMD EPYC), summing to 18 min.", "r²SCAN+rVV10 relaxation, 6 runs (spin-polarised): from 77 s (6 atoms, 168 k-points, 2 steps) to 13 min (12 atoms, 84 k-points, 6 steps) on 16 vCPUs (AMD EPYC), summing to 32 min.", "r²SCAN+rVV10 single point with band energies, 2 runs (6 atoms, 384 k-points, spin-polarised): 1.7 min (bands at 13 k-points) and 1.7 min (bands at 187 k-points) on 16 vCPUs (AMD EPYC).", "r²SCAN+rVV10 single point with density of states (6 atoms, 96 k-points, 768-point k-mesh for the density of states, spin-polarised): 57 s on 16 vCPUs (AMD EPYC).", "r²SCAN+rVV10+SOC single point with density of states (6 atoms, 96 k-points, 768-point k-mesh for the density of states): 3.6 min on 16 vCPUs (AMD EPYC).", "Together these used 17 vCPU-hours."]}}